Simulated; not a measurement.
{"what": "One Ar atom of 25 eV hits bare TiN(100), after 8.4 exchanges per nm² of N for 3 F, along the normal, as an ion from a plasma would", "aimed_at": "point 1 of an evenly scattered sequence", "series": "Other records change one of the energy, the projectile, the angle, the aim and the surface.", "method": "Born–Oppenheimer dynamics on r²SCAN forces from plane-wave PAW DFT in VASP, at a cutoff of 400 eV, with the PAW files Ti_sv_GW, N_GW_new, F_GW_new and Ar_GW, one k-point off Γ, Gaussian smearing of 0.2 eV and no dipole correction. Our script moved the atoms by velocity Verlet, with a varying time step. The slab was relaxed in r²SCAN, to forces of 0.03 eV/Å, and starts at rest, with no thermal or zero-point motion. The Ar arrives as a neutral atom with 25 eV far from the surface, and stands for an ion that has been neutralised on its way in. The atoms at the slab's back are on weak springs, with friction and a mass of at least 16 daltons, so that they take up the shock as a deep solid would. Atoms over 4.8 Å to the side of the first contact have a weaker friction, which takes up what would have spread sideways, unless the projectile has touched them or they're off their sites. Spin-polarised states are tried as atoms come loose. If a trial's state is lower, and the atom or group that gains the moment is loose, that gets the difference back as motion, having been pulled back by too high a state. Otherwise the difference is lost. Whatever comes clear of the slab is taken out of the cell, and its energy is corrected for the rest of its way by calculating it and the slab apart. The run ends 60 fs after the last atom had 1 eV or was on its way out, or at a limit of time or steps. It goes on for up to 510 fs after the hardest collision while a halogen, or a projectile heavier than He, is driven in and most of the energy is potential, since it may then rebound. If a bond has changed, an atom other than H is over 2 Å from its place, or the slab has gained or lost an atom, it's then relaxed with its back held, which is a sudden quench. But this flight was stopped early, at 205 fs, and wasn't relaxed, so its greatest and closest values are those up to then.", "surface": "The slab was cut from the bulk crystal, with 4 atomic layers. The lowest 2 are held at the bulk's places. The modified layer is the lowest of 17,645 structures that a search on learned potentials tried, of which r²SCAN+rVV10 in our DFT code relaxed and ranked the best. It needn't be the form that a plasma leaves. For this impact it was repeated sideways, to 2 times the area. The cell is Ti₆₄N₅₂F₃₆, over 143 Å², and 11.0 Å thick. Here only 32 atoms count as its back, and the rest are free. Before the impact, as judged by distance, 36 of the cell's 36 F atoms are already bonded to the host.", "known_errors": "This is one trajectory, and no yield or mean. The first collision changes smoothly with the aim and the energy, but what leaves and what damage stays can change wholly with a shift of a few tenths of an Å, as a real surface's vibrations would bring. The surface is undamaged, where one under a plasma is soon disordered. The electrons stay in their ground state, so an ion's neutralisation energy and any heating of the electrons are left out. Along the part of its path that lies no more than 1 Å outside the slab, Lindhard and Scharff's formula puts the projectile's loss to them at 3.9 eV (16% of its energy), which is only a rough guide for so slow an atom. The usual cells' sizes and frictions were tested with the learned potential NEP89 and a ZBL repulsion, on 780 impacts of Ar at 25 to 75 eV on 13 surfaces, against cells of about 800 to 1,500 atoms, which for the amorphous ones were wider but no deeper. The projectile's fate was the same in 97%, and the energy that it kept differed by a mean 0.4% of the impact's. Where either cell lost an atom off its top, both lost as many in about 70%. The counts of broken bonds differed by 28% of their mean. This sort of impact hasn't been checked against measurements.", "doubts": ["Some of these results are doubtful; see the notes after them."], "depths": "Depths count down from the host's top, which is the highest atom of its own elements in the slab at rest, outside any loose molecule, and are negative above that. Bonds are judged by distance.", "first_atoms_near_the_line_of_flight_in_r²SCAN": [{"atom": "F", "depth_Å": -0.48, "off_the_line_by_Å": 1.89, "bonded_to": "2 Ti", "its_shortest_bond_Å": 1.96, "Bader_charge_e": -0.73}, {"atom": "Ti", "depth_Å": 0.47, "off_the_line_by_Å": 1.94, "bonded_to": "6 F", "its_shortest_bond_Å": 1.75, "Bader_charge_e": 2.12}, {"atom": "F", "depth_Å": 1.78, "off_the_line_by_Å": 0.5, "bonded_to": "2 Ti", "its_shortest_bond_Å": 1.92, "Bader_charge_e": -0.73}, {"atom": "Ti", "depth_Å": 2.47, "off_the_line_by_Å": 1.5, "bonded_to": "1 N and 4 F", "its_shortest_bond_Å": 1.76, "Bader_charge_e": 2.26}], "outcome_in_r²SCAN": "The Ar hasn't left by the end, when it's 1.1 Å beneath the host's top, with 1.7 eV of kinetic energy. It's going up, with 0.6 eV along the normal. Nothing leaves within 205 fs. The computing time ran out before the impact was over, so the slab wasn't relaxed.", "the_trajectory_in_r²SCAN": {"fs": 205, "steps": 104, "the_projectile's_greatest_depth_Å": 2.3, "its_closest_approaches_Å": {"F": 1.78, "Ti": 1.92}, "greatest_kinetic_energy_of_one_of_the_slab's_atoms_eV": {"Ti": {"in_the_trajectory": 1.47, "from_a_head-on_collision_of_two_free_atoms": 24.8}, "N": {"in_the_trajectory": 0.44, "from_a_head-on_collision_of_two_free_atoms": 19.22}, "F": {"in_the_trajectory": 5.68, "from_a_head-on_collision_of_two_free_atoms": 21.84}}, "where_the_energy_is_at_the_end_eV": {"the_motion_of_all_that_left": 0.0, "the_motion_of_all_that_stayed": 11.16, "potential_energy": 8.93, "taken_up_by_friction": 4.9, "lost_by_the_total's_error": 0.0}, "some_steps": {"columns": ["fs", "the projectile's depth, Å", "its kinetic energy, eV", "its nearest atom, Å", "the slab's kinetic energy, eV", "the potential energy, eV"], "rows": [[1.2, -3.32, 25.03, "F 3.41", 0.0, -0.03], [7.1, -2.67, 24.89, "F 2.89", 0.0, 0.02], [13.0, -2.02, 24.45, "F 2.44", 0.01, 0.45], [19.0, -1.38, 23.03, "F 2.14", 0.13, 1.76], [25.1, -0.75, 21.26, "F 2.10", 0.81, 2.85], [31.5, -0.13, 19.29, "F 2.05", 1.73, 3.9], [38.1, 0.45, 14.68, "F 1.78", 3.64, 6.64], [39.5, 0.55, 13.79, "F 1.79", 4.5, 6.66], [59.6, 1.48, 9.29, "F 2.15", 6.76, 8.91], [87.9, 2.02, 9.55, "F 2.42", 6.85, 8.48], [142.9, 2.1, 0.45, "F 2.18", 8.9, 13.43], [193.4, 1.27, 1.61, "F 2.46", 8.9, 10.02]]}}, "the_hardest_collision": {"about": "The step with the greatest force on the projectile, before anything had left. Its potential energy counts from the slab at rest and the projectile far away, and is a single point in each method on r²SCAN's structures. ", "fs": 38.1, "depth_Å": 0.45, "nearest_atom": "F", "distance_Å": 1.78, "r²SCAN_force_eV_per_Å": 16.7, "the_projectile's_kinetic_energy_eV": 14.68, "potential_energy_eV": {"r²SCAN": 6.63, "r²SCAN+rVV10": 6.45, "PBEsol": 6.19, "RPBE": 7.31}, "the_methods'_spread": "1.12 eV, which is 4% of the impact's energy"}, "starting_structure": {"about": "36 atoms at and beneath the first contact, relaxed in r²SCAN. All places are in Cartesian Å, with x and y from the aim, and z from the host's top. The line of flight crosses x = y = 0 at z = 3.05.", "cell": [[8.449, 8.449, 0.0], [-8.449, 8.449, 0.0], [0.0, 0.0, 25.0]], "atoms": ["F 1.31 3.97 1.30", "F 1.31 -4.48 1.30", "F -0.17 1.88 0.48", "F -2.75 2.43 0.32", "F -2.00 -0.52 0.30", "Ti 1.53 2.78 0.00", "F 3.43 3.30 -0.11", "Ti -1.65 1.02 -0.47", "F 2.03 1.01 -0.79", "Ti -3.56 3.19 -1.35", "F -3.38 1.00 -1.69", "F -3.56 -3.28 -1.68", "F 5.07 1.01 -1.69", "F -1.53 2.86 -1.78", "F -0.23 0.44 -1.78", "F 1.63 3.42 -1.85", "F 1.62 -5.03 -1.84", "F 2.46 -1.38 -1.88", "Ti 1.50 -0.04 -2.47", "N -3.92 3.10 -3.45", "N 2.49 1.05 -3.60", "Ti 2.50 3.06 -3.68", "Ti -3.95 1.09 -3.71", "Ti 4.50 1.09 -3.71", "F -1.77 -3.28 -3.75", "F 2.54 -3.26 -3.76", "F -3.78 -1.10 -3.77", "F 4.67 -1.10 -3.77", "F 0.49 -1.01 -3.78", "Ti -1.87 3.13 -3.79", "F -1.82 1.08 -3.84", "F 0.25 3.10 -3.89", "N -1.76 -1.10 -5.85", "N 0.33 1.00 -5.86", "Ti 0.35 -1.10 -5.87", "Ti -1.68 0.93 -5.94"]}, "notes_on_the_results": {"doubts": ["The run reached its limit of computing time at 205 fs, while an atom was still fast or loose or might rebound, so more might yet have happened.", "The projectile was still inside the slab, and might yet have gone deeper."]}, "run_times": ["r²SCAN relaxation in VASP, 5 runs (152 atoms): 7,144 to 28,551 s each on 32 vCPUs (AMD EPYC, Intel Xeon).", "single points of a free atom or molecule in VASP, in several spin states (r²SCAN) (1 atoms): 32 s on 16 vCPUs (AMD EPYC).", "a leg of a r²SCAN trajectory in VASP, 4 runs (153 atoms): 12,524 to 27,670 s each on 32 vCPUs (AMD EPYC).", "single points in VASP (r²SCAN, r²SCAN+rVV10, PBEsol, RPBE), 2 runs (152 to 153 atoms): 4,206 to 9,407 s each on 32 vCPUs (AMD EPYC, Intel Xeon).", "single points of a free atom or molecule in VASP, in several spin states (r²SCAN, r²SCAN+rVV10, PBEsol, RPBE) (1 atoms): 54 s on 16 vCPUs (AMD EPYC).", "r²SCAN single point in VASP, with Bader's charges by critic2 (152 atoms): 3,831 s on 32 vCPUs (Intel Xeon)."]}